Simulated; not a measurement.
{"formula": "La2CrB10", "space_group": "Pbam", "property": "electric field gradients and quadrupole couplings", "method": {"name": "r²SCAN", "program": "dft", "known_error": "In our tests on 74 crystals, none a known magnet or with a U, 83 quadrupole couplings lay typically 10% from the measured ones, but small ones can be far off, and in four salts with nearly degenerate d orbitals Fe's Mössbauer splittings were mostly 1.6 to 3 times too large."}, "notes": ["The gradients are for atoms at rest. Vzz is the tensor's principal value of largest size. A coupling is the size of eQVzz/h, for the isotope's tabulated quadrupole moment Q (Stone, IAEA, INDC(NDS)-0833, 2021). A site's number counts its element's sites in the structure's order.", "The gradients are those of the magnetic state, whose order, uneven filling of the orbitals or slight distortion can give a site a gradient or an asymmetry that the structure's symmetry forbids. Where it makes a site's atoms differ, the largest is given. An NQR line leaves out the hyperfine field of that order, which would split it.", "The remaining notes are on the crystal's structure and ground state.", "r²SCAN puts the magnetic metals Cr, Fe and Co too low in energy beside many of their compounds, so one that has been made can seem unstable, most of all where that element is among its competing phases.", "r²SCAN can give a metal moments that are too large, or that the real one lacks, and can choose the wrong order."], "caution": "Some of these results are doubtful; see the notes after them.", "structure": {"cell": {"a": 5.784, "b": 11.512, "c": 4.234}, "sites": [["La", "4g", 0.2033, 0.3633, 0], ["Cr", "2b", 0, 0, 0.5], ["B", "4h", 0.0532, 0.191, 0.5], ["B", "4h", 0.1223, 0.5424, 0.5], ["B", "4h", 0.1415, 0.6969, 0.5], ["B", "8i", 0.2169, 0.1171, 0.2016]], "relaxed_in": "r²SCAN", "starting_structure": "a calculated one from the Alexandria database"}, "values": {"sites": {"La": {"Vzz_1e21_V_per_m2": 3.56, "asymmetry": 0.83, "isotope": "139La", "quadrupole_coupling_size_MHz": 17.7, "highest_NQR_line_MHz": 3.52}, "Cr": {"Vzz_1e21_V_per_m2": -4.11, "asymmetry": 0.16, "isotope": "53Cr", "quadrupole_coupling_size_MHz": 14.9, "highest_NQR_line_MHz": 7.48}, "B1": {"Vzz_1e21_V_per_m2": -0.8, "asymmetry": 0.39, "Vzz_axis": "towards a neighbouring B", "isotope": "11B", "quadrupole_coupling_size_MHz": 0.786, "highest_NQR_line_MHz": 0.403}, "B2": {"Vzz_1e21_V_per_m2": -0.87, "asymmetry": 0.03, "Vzz_axis": "towards a neighbouring B", "isotope": "11B", "quadrupole_coupling_size_MHz": 0.85, "highest_NQR_line_MHz": 0.425}, "B3": {"Vzz_1e21_V_per_m2": -0.72, "asymmetry": 0.36, "Vzz_axis": "towards a neighbouring B", "isotope": "11B", "quadrupole_coupling_size_MHz": 0.706, "highest_NQR_line_MHz": 0.36}, "B4": {"Vzz_1e21_V_per_m2": -0.91, "asymmetry": 0.11, "Vzz_axis": "towards a neighbouring B", "isotope": "11B", "quadrupole_coupling_size_MHz": 0.894, "highest_NQR_line_MHz": 0.448}}}, "ground_state": {"method": "r²SCAN", "program": "dft", "energy_above_hull_meV_per_atom": 35, "magnetic_order": "antiferromagnetic"}, "notes_on_the_results": {"notes": ["By Löwdin's projections, B1's p orbital along the axis of Vzz holds 0.90 electrons, and the two across it 0.82 each on average; B2's p orbital along the axis of Vzz holds 0.90 electrons, and the two across it 0.82 each on average; B4's p orbital along the axis of Vzz holds 0.91 electrons, and the two across it 0.82 each on average. These counts move charge from anions to cations, so they compare only between sites with like neighbours, and to about 0.03 electron. In our tests an imbalance of under 0.2 electron followed the gradient poorly.", "At La and Cr, a coarser mesh of k-points may change the gradient by up to a quarter, or by 0.04 × 10²¹ V/m² where it is small.", "Where the asymmetry is near 1, Vzz's sign and axis say little."]}, "run_times": {"this_property": ["r²SCAN single point with electric field gradients, 2 runs (52 atoms, spin-polarised): 65 s (192 k-points) and 76 s (90 k-points) on 16 vCPUs.", "r²SCAN single point (52 atoms, 144 k-points, spin-polarised): 2.0 min on 16 vCPUs (AMD EPYC).", "Together these used 70 vCPU-minutes."]}}